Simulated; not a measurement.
{"formula": "Rb2TeO3", "space_group": "P-3", "property": "band gap", "method": {"name": "HSE06, without phonons or spin–orbit coupling, but for the values that name the coupling", "program": "dft", "known_error": "In our tests on crystals other than halides to which it gave 4 to 6 eV, HSE06 missed 14 measured band gaps by 0.4 eV on average, nearly always too narrow, and 28 edges of absorption by as much, either way."}, "notes": ["HSE06's band edges were sought on its k-mesh, at points where the ground state's bands lie at or near their edges, and where its own levels pointed to a narrower gap. So a place that symmetry doesn't fix is usually taken from those bands, and is only rough.", "The change that spin–orbit coupling makes to the gap is from HSE06 made self-consistent with it.", "Coordinates of k are in the reciprocal axes of the conventional cell."], "values": {"band_gap_eV": 4.78, "gap_type": "indirect", "valence_top_at": "A", "conduction_bottom_at": "near k = (0.33, 0.33, 0.21)", "least_direct_gap_eV": 4.96, "least_direct_gap_at": "near k = (0.3, 0.33, 0.3)", "band_gap_with_spin_orbit_eV": 4.77, "least_direct_gap_with_spin_orbit_eV": 4.95}, "structure": {"cell": {"a": 6.53, "c": 7.447}, "sites": [["Rb", "1a", 0, 0, 0], ["Rb", "1b", 0, 0, 0.5], ["Rb", "2d", "1/3", "2/3", 0.1282], ["Te", "2d", "1/3", "2/3", 0.651], ["O", "6g", 0.1214, 0.3857, 0.7648]], "relaxed_in": "r²SCAN", "starting_structure": "a calculated one from the Alexandria database"}, "ground_state": {"method": "r²SCAN", "program": "dft", "energy_above_hull_meV_per_atom": 0, "band_gap_eV": 3.93, "band_gap_with_spin_orbit_eV": 3.93, "magnetic_order": "none"}, "run_times": {"this_property": ["HSE06 single point with band energies, 2 runs (12 atoms, 18 k-points): 7 s (bands at 2 k-points) and 16 s (bands at 4 k-points) on 16 vCPUs.", "HSE06+SOC single point with band energies (12 atoms, 18 k-points, bands at 2 k-points): 2.0 min on 16 vCPUs (Intel Xeon).", "Together these used 38 vCPU-minutes."]}}